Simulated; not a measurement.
{"formula": "CaSb3O(PO4)3", "space_group": "P2_1/m", "property": "spin–orbit splittings at the band edges", "method": {"name": "r²SCAN with spin–orbit coupling", "program": "dft", "known_error": "In our tests on 11 semiconductors with no atom heavier than tellurium, r²SCAN's split-off energies were typically 5% under the measured ones (in Carrier and Wei, arXiv:cond-mat/0403409), while its gaps are usually too narrow, and its spin splittings have had only one test against measurement (Sakano et al., arXiv:1205.3005)."}, "notes": ["The bands, and so the gap, were made self-consistent with spin–orbit coupling, with no atom moved.", "The crystal has an inversion, which with time reversal keeps every level twofold, so no band's spins are split.", "Coordinates of k are in the reciprocal axes of the conventional cell.", "The remaining notes are on the crystal's structure and ground state.", "The gap in r²SCAN is typically 20 to 30% too narrow, by our tests."], "caution": "The crystal's structure or ground state is in some doubt; see the notes after the results.", "values": {"r²SCAN_gap_without_the_coupling_eV": 2.53, "r²SCAN_gap_with_the_coupling_eV": 2.47, "valence_top_at": "Γ", "conduction_bottom_at": "zone-boundary point k = (0, 0, 0.5)", "valence_spin_splitting_meV": 0, "valence_spin_splitting_coefficient_α_eV_Å": 0, "conduction_spin_splitting_meV": 0, "conduction_spin_splitting_coefficient_α_eV_Å": 0}, "structure": {"cell": {"a": 8.326, "b": 6.89, "c": 10.958, "beta": 104.79}, "sites": [["Ca", "2e", 0.3789, 0.25, 0.8046], ["Sb", "2a", 0, 0, 0], ["Sb", "2e", 0.3449, 0.25, 0.2453], ["Sb", "2e", 0.7482, 0.25, 0.4304], ["P", "2e", 0.1742, 0.25, 0.5111], ["P", "2e", 0.6903, 0.25, 0.0941], ["P", "2e", 0.7532, 0.25, 0.7445], ["O", "2e", -0.0103, 0.25, 0.4384], ["O", "2e", 0.1279, 0.25, 0.1244], ["O", "2e", 0.2724, 0.25, 0.4098], ["O", "2e", 0.515, 0.25, 0.0085], ["O", "2e", 0.6854, 0.25, 0.2342], ["O", "2e", 0.8352, 0.25, 0.6359], ["O", "2e", 0.9024, 0.25, 0.8642], ["O", "4f", 0.2199, 0.5587, 0.9232], ["O", "4f", 0.224, 0.0744, 0.6003], ["O", "4f", 0.3609, 0.5751, 0.2509]], "relaxed_in": "r²SCAN", "starting_structure": "a calculated one from the Materials Project"}, "ground_state": {"method": "r²SCAN", "program": "dft", "energy_above_hull_meV_per_atom": 138, "magnetic_order": "none"}, "notes_on_the_results": {"notes": ["Without the coupling, neither edge is a threefold level that lies clear of the other bands, so no split-off energy is given.", "The remaining notes are on the crystal's structure and ground state.", "Started from a learned potential's guess instead, DFT relaxes the crystal into another form, with space group P2_1/m and 15.20 Å³ per atom, which is 39 meV per atom lower, and which the energy above the hull doesn't count."]}, "run_times": {"this_property": ["r²SCAN+SOC single point with band energies (40 atoms, 18 k-points, with a search for the band edges over many further k-points): 78 s on 16 vCPUs (Intel Xeon)."]}}